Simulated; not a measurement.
{"formula": "Ba8Zn", "space_group": "Fmmm", "property": "magnetic moments under pressure", "method": {"name": "r²SCAN, from cells of slightly less and more volume with the shape and atoms relaxed, at 0 K", "program": "dft", "known_error": "In our tests of r²SCAN on three strongly magnetic metals, the net moment's fall with pressure was within 12% of the measured one in two of them, but three times too small in YFe₂, and in 29 crystals whose d ln m/d ln V was 1 or more, another meta-GGA found no magnetic order in half, and typically differed by a factor of two in the rest."}, "caution": "Some of these results are doubtful; see the notes after them.", "values": {"log_moment_slope_with_log_volume": 0.29, "hydrostatic_bulk_modulus_GPa": 7.1}, "structure": {"cell": {"a": 6.799, "b": 15.119, "c": 21.026}, "sites": [["Ba", "8h", 0, 0.374, 0], ["Ba", "8i", 0, 0, 0.3137], ["Ba", "16m", 0, 0.1516, 0.1286], ["Zn", "4a", 0, 0, 0]], "relaxed_in": "r²SCAN", "starting_structure": "a calculated one from the Alexandria database"}, "ground_state": {"method": "r²SCAN", "program": "dft", "energy_above_hull_meV_per_atom": 83, "magnetic_order": "ferromagnetic", "kind_of_order_is_decided_in_this_method": false}, "notes_on_the_results": {"notes": ["With 2% less and more volume (steps of 0.02 in ln V), and the shape and atoms relaxed, in the same magnetic order, the pressure changes by +0.15 and −0.14 GPa, which is a bulk modulus of 7.1 GPa. Each 1% of volume changes a by 0.35%, b by 0.21% and c by 0.45%.", "The integral of the spin density's size, which is 0.58 μB per atom, changes by −0.72% when squeezed and by +0.44% when stretched, so d ln m/d ln V is 0.29. The net moment changes by +0.041 and −0.018 μB per formula unit.", "Its elastic constants didn't settle whether the structure is mechanically stable, and these results are for it with its symmetry kept.", "The remaining notes are on the crystal's structure and ground state.", "The crystal's relaxation began in space group I4/mmm with 9 atoms in the primitive cell, and didn't keep that symmetry.", "Started from a learned potential's guess instead, DFT relaxes the crystal into another form, with space group I4/mmm and 58.11 Å³ per atom, which is 9 meV per atom lower, and which the energy above the hull doesn't count.", "The magnetic order is undecided, since a rougher run with opposed spins, which are slight within the atomic spheres, ended near or below parallel spins and wasn't followed up. DFT often gives a metal weak moments that the real one lacks, so this one's may not be real."]}, "run_times": {"this_property": ["r²SCAN relaxation in a fixed cell, 6 runs (18 atoms, 96 k-points, spin-polarised): from 38 s (1 step) to 2.8 min (3 steps) on 16 vCPUs, summing to 11 min."]}}